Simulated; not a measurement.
{"formula": "Mn12Ge4N3", "space_group": "P4/m", "property": "relaxed structure and formation energy", "method": {"name": "r²SCAN", "program": "dft", "known_error": "On magnetic metals in our tests, it missed measured formation enthalpies by 0.08 eV per atom and volumes by 2% on average. Its competing phases and elements may have used any of our builds. Put on one zero, their energies agreed within 0.13 meV per atom in nine of ten, but about one magnetic run in fifty ended in another state."}, "notes": ["The hull is built from a list of measured and predicted phases of these elements, in the same method. Most of those were relaxed by a learned potential and then loosely by DFT, which in a few left the potential's cell as it was.", "In our tests the cohesive energies of 22 transition metals missed by 0.4 eV per atom on average, and a compound carries its elements' errors in proportion.", "The states at the Fermi level are averaged over about 0.1 eV.", "A label such as Mn1 counts that element's sites, in the structure's order.", "Our list of phases has no other structure of this formula, so none was compared.", "A non-collinear magnetic order, of which none was calculated, may be lower.", "r²SCAN can give a metal moments that are too large, or that the real one lacks, and can choose the wrong order.", "r²SCAN's large moments on Mn made several metals' volumes over 5% too large in our tests."], "caution": "Some of these results are doubtful; see the notes after them.", "structure": {"cell": {"a": 5.588, "c": 8.048}, "sites": [["Mn", "2g", 0, 0, 0.2495], ["Mn", "2h", 0.5, 0.5, 0.2533], ["Mn", "4j", 0.1883, 0.3115, 0], ["Mn", "4k", 0.2543, 0.2521, 0.5], ["Ge", "4i", 0, 0.5, 0.2722], ["N", "1a", 0, 0, 0], ["N", "1b", 0, 0, 0.5], ["N", "1c", 0.5, 0.5, 0]], "relaxed_in": "r²SCAN", "before_relaxation": {"source": "a calculated one from the Materials Project", "space_group": "P4/m", "cell": {"a": 5.508, "c": 8.097}, "sites": [["Mn", "2g", 0, 0, 0.2524], ["Mn", "2h", 0.5, 0.5, 0.2567], ["Mn", "4j", 0.1925, 0.3098, 0], ["Mn", "4k", 0.2433, 0.272, 0.5], ["Ge", "4i", 0, 0.5, 0.268], ["N", "1a", 0, 0, 0], ["N", "1b", 0, 0, 0.5], ["N", "1c", 0.5, 0.5, 0]]}}, "values": {"formation_energy_eV_per_atom": -0.342, "energy_above_hull_meV_per_atom": 7, "cohesive_energy_eV_per_atom": 3.95, "band_gap_eV": 0.0, "states_at_fermi_level_per_eV_per_atom": 0.52, "unenhanced_sommerfeld_coefficient_mJ_per_K2_per_mol_of_atoms": 1.24, "density_g_per_cm3": 6.55, "volume_Å3_per_atom": 13.23, "magnetic_order": "antiferromagnetic", "kind_of_order_is_decided_in_this_method": false, "net_moment_μB_per_formula_unit": 0.0, "dimensions_of_bonding": 3, "is_polar": false, "nearest_neighbours_Å": {"Mn–N": 2.0, "Mn–Ge": 2.65}, "neighbours": {"Mn1": "2 N at 2.01 and 2.02 Å (180° apart), 4 Ge at 2.80 Å and 8 Mn (4 at 2.84 and 4 at 2.86 Å)", "Mn2 and Mn4": "1 N at 2.00 to 2.04 Å, 8 Mn at 2.76 to 2.88 Å and 4 Ge at 2.69 to 2.80 Å", "Mn3": "2 N at 2.03 and 2.04 Å (152° apart), 4 Ge (2 at 2.65 and 2 at 3.30 Å) and 9 Mn (2 at 2.86, 6 at 2.88 and 1 at 2.98 Å)", "Ge": "12 Mn (10 at 2.65 to 2.80 and 2 at 3.30 Å)", "N1 and N2": "6 Mn at 2.00 to 2.03 Å [NMn₆ octahedron]", "N3": "6 Mn at 2.04 Å [NMn₆ octahedron]"}, "shortest_distances_of_other_pairs_Å": {"Ge–Ge": 3.67}, "lowest_mixture_of_other_formulas": [{"formula": "Mn3GeN", "space_group": "Cmcm", "share_of_atoms": 0.658, "formation_energy_eV_per_atom": -0.401, "structure_is_by_analogy": true}, {"formula": "Mn5Ge2", "space_group": "Ibam", "share_of_atoms": 0.276, "formation_energy_eV_per_atom": -0.169, "structure_is_from": "the Materials Project"}, {"formula": "Mn3N2", "space_group": "I4/mmm", "share_of_atoms": 0.066, "formation_energy_eV_per_atom": -0.585, "structure_is_from": "the Materials Project"}], "energy_above_that_mixture_meV_per_atom": 7}, "notes_on_the_results": {"notes": ["DFT reaches this structure both by itself and after a learned potential has taken the relaxation's first steps. No distortion of lower symmetry was looked for, except any that an order of spins or orbitals brings, so the crystal may be unstable against one.", "The formation energy is relative to antiferromagnetic δ-Mn (lower in r²SCAN than its usual form), diamond Ge and N₂ molecules.", "The magnetic order is undecided, since the lowest states are too close to rank with confidence.", "In its magnetic order, a distortion shifts atoms by up to 0.09 Å, which is averaged out in the structure that is given."]}, "run_times": {"relaxation_and_ground_state": ["The learned potential PET-OMat, first guess at the structure, which DFT may not use (19 atoms): 7 s on 4 vCPUs (Intel Xeon).", "r²SCAN single point, 2 runs (19 atoms, spin-polarised): 19 s (36 k-points) and 27 s (75 k-points) on 4 vCPUs (AMD EPYC).", "r²SCAN single point, 72 runs (spin-polarised): from 8 s (19 atoms, 200 k-points, light settings) to 94 s (38 atoms, 196 k-points) on 16 vCPUs (AMD EPYC), summing to 33 min.", "r²SCAN relaxation, 10 runs (spin-polarised): from 15 s (19 atoms, 64 k-points, 3 steps) to 80 s (38 atoms, 96 k-points, 6 steps) on 16 vCPUs (AMD EPYC), summing to 7.7 min.", "r²SCAN single point with band energies (19 atoms, 392 k-points, bands at 282 k-points, spin-polarised): 2.2 min on 16 vCPUs (AMD EPYC).", "Together these used 11 vCPU-hours."]}}